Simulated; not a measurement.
{"film": "NiAl", "face": "NiAl(110)", "precursor": "NiCp(NO)", "co_reactants": ["Al(N(CH3)2)3", "H2"], "abbreviations": {"CpH": "cyclopentadiene, C5H6", "Cp": "cyclopentadienyl, C5H5"}, "about": "A calculated cycle of thermal atomic layer deposition (ALD), in growth on one face of the film itself, so it says nothing of nucleation on another material. Its values are calculated, and use a measurement only where they say so. The precursor and the process may never have been tried, and volatility wasn't calculated. * marks an adsorbed species, (g) a gas and (s) a solid. Formulas show which atoms are joined, and no multiple bonds.", "caveat": "In rev-vdW-DF2's tests of this slab with Cl, CO and an adatom, a finer k-mesh than the energies' moved an energy of adsorption by up to 0.02 eV (1.2%), a wider cell (where the site was the same) by 0.01 eV (1.1%), and more held layers by 0.04 eV (2.9%), where the percentages are of those energies' mean size.", "series": ["Thermal ALD on NiAl(110) with Al(N(CH3)2)3 and then H2, in which the metal's precursor changes", "Thermal ALD on NiAl(110) from NiCp(NO), in which the co-reactant changes", "Thermal ALD from NiCp(NO) and Al(N(CH3)2)3 and then H2, in which the film or its face changes"], "conditions": "NiCp(NO) at 10 Pa for 2 s, then Al(N(CH3)2)3 at 100 Pa for 10 s, then H2 at 100 Pa for 10 s, each followed by 5 s in vacuum. Single Al(N(CH3)2)3 units are in equilibrium with larger molecules, which are taken to land as such units with no barrier.", "method": {"slab": "The slab was cut from the crystal at rev-vdW-DF2's lattice (a = 2.881 Å), and is 6.2 Å thick, with its lowest 50% of atoms held and Al and Ni outermost. In rev-vdW-DF2 it had the lowest surface energy of 8 endings of 5 low-index faces that aren't polar, each in its smallest cell, at chemical potentials midway between those of the film's equilibria with its two neighbouring solids.", "dft": "Plane-wave PAW DFT in our DFT code. Each adsorbed fragment and each step was calculated alone on a slab about 11 to 14 Å wide. Learned potentials proposed poses and paths, and rev-vdW-DF2 gave the structures and the adsorbates' harmonic vibrations. r²SCAN+rVV10, optB88-vdW and RPBE are single points on those. optB88-vdW is close kin to rev-vdW-DF2, so their agreement shows little. RPBE has no dispersion, and can leave a molecule unbound on those structures, which acts as a false barrier to its landing, so its kinetics means little for bulky precursors.", "network": "The steps were listed by rule: the loss of each ligand, the scissions of small fragments, chosen transfers of H and of ligands, and the ways to volatile products. A step outside that list may be faster. A metal complex or silane that any of our cycles doses is taken only in the pose in which it lands, even where a step makes it on the face. Some have a form that is lower by 0.2 to about 2 eV, so such a step can be far too slow. A larger ligand breaks down only by the one or two routes that a rough search with the learned potential PET-MAD found easiest, and takes H in one order. That choice matters: for one Ru precursor, adding other cycles' carbon fragments cut the growth 7 to 600 times, and the precursor's own deposition thousands of times. The co-reactant by itself runs on all this cycle's steps, which depend on the precursor's ligands, so its own deposit, and whether growth counts as self-limited, can differ greatly between cycles on one face.", "rates": "Harmonic transition-state theory, on the adsorbates' own modes less a saddle's lowest, with those under 50 cm⁻¹ raised to that, and ideal gases with their full entropy. There's no tunnelling, and equivalent paths count once. Diffusion and a molecule's landing in its adsorbed state are assumed to have no barrier. An atom joins or leaves a solid, with no barrier, as a bare adatom. On a flat face a lone one usually lies well above the solid, so the last ligand may leave more easily at a real step or island. A metal atom can also do so with one of the face's O, as at a kink, and in a further run with one halogen. Either can give etching, which may or may not be real. Where DFT's layers of a compound film's own elements, or of Al or Zn, gather into islands, atoms also pass straight between those and the solids, which can speed etching as well as growth, though a step's values are a lone adatom's. Other atoms first have to leave theirs.", "simulation": "Our own mean-field rate equations, with 15 sites a nm² and nothing fitted to measurements, ran from the clean face for up to 100 cycles. Residues can go on building up for thousands, so even a growth that isn't marked as still changing may later fall, or stop. By-products never return, one with a metal, Si or B but no C or H leaves no faster than its vapour pressure in that functional allows (where it isn't also a reactant, and the calculated solids and 100 Pa of O2 can make it up; RPBE's is often many powers of ten above the others', and can give false etching), and the face keeps its structure. In a cycle, residues stay on top and block the face, and a solid that their chemical potentials favour is only noted. The precursor was also run by itself, on the steps that all its cycles on this face share, and once more with its metal's carbides, nitrides, oxides and phosphides free to grow and one atomic layer of the film within reach. Any carbon of its own can also become graphite, with no barrier, in a third such run, and in no other. In those three its own O, and its N except on a nitride, are crowded as its other fragments are. No other solid has a surface of its own, so the model can miss the growth of an oxide that ends a real window. The cycles ended sooner only where they repeated exactly, or were very slow to integrate. Any others are marked as still changing if their deposit varied by over 5% plus 0.005 atoms a nm² in the last 30, unless they swing. A swing's mean can depend on the time steps. The metal and each calculated compound of the film's two elements can grow, with no barrier to nucleation or to mixing, though a bare metal atom reaches a compound only through its pure solid, and one atomic layer of the earlier film can react in each cycle, or in the whole of a reactant's run by itself. Many windows rest on that depth. Bare foreign adatoms that are under 1e-20 a site name no solid, unless the face also holds islands of them, or bare carbon chains.", "crowding": "A fragment's binding weakens as in DFT's layers of it, or of one with the same two or more atoms other than H, and steeply beyond the densest, which a small cell can make too sharp for a large ligand. Any other, and NH3, is raised by the layer's spreading pressure times its van der Waals footprint, and if it's volatile by at most its binding. Any attraction in DFT's layers is left out, unless single atoms gather into islands. A gas with a calculated vapour pressure counts as volatile above 1e-4 Pa, a sharp switch that can itself start or stop the growth. Only this cycle's own layers lend their curves, so another cycle on this face may crowd the same fragment differently. A molecule that may lie on top of the layer takes almost no room, so one that evaporates slowly can pile up past a layer. A metal complex's saddle is raised as its reactants are, and any other by the mean of its two sides. There are no hydrogen bonds between unlike species, so NH3 and H2O are hindered too much. In 5678 of our rev-vdW-DF2 calculations of a fragment or a saddle in a layer of another, made after this rule was chosen, the mean rise was 0.52 eV, and 0.80 eV by this rule, whose mean error was 0.50 eV (77% of the rises' mean size). 40% of those layers were of O, CO, Cl or F, and 75% on pure metals. A full layer can jam, since a step's products need their whole size in it, which can give a false lack of growth. Growth can be very sensitive to those sizes: making one residue 7% smaller cut one cycle's a hundredfold, and giving fragments that differ only in H their own sizes, in place of one, moved some onsets by over 200 K, in several functionals alike. The model also assumes that H crowds only H, that bare metal atoms crowd only each other, that a co-reactant's own O, N, halogen, Si, B, Al or Zn species crowd only each other (but for O beside a halide or oxide precursor), and that all the rest crowd each other. In DFT's layers those groups do crowd each other. The assumption stands in for a real layer's defects and for reactions on top of it, so the groups' amounts can add up to more than a real face holds. One further run has a single group. Where a layer was calculated in two cells, and its lone fragment binds more strongly in the wider one than in the narrower, that gain is left out, as is any smaller repulsion."}, "checks_against_measurements": ["This model missed our pass mark against published processes (70% of each outcome right, and temperatures within 50 K, better than guessing their median and 75% in order). So did an earlier version, whose cases guided its changes. It ran at its own doses, on flat faces, and is fitted to no case, but wasn't built blind to any. Growth counted, self-limited or not, at any temperature that the paper tried, unless one foreign solid stayed favoured. The figures are rev-vdW-DF2's. Its new cases are too few for a pass. Of 6 processes that grew the metal, it grew it in 3, but all of those are just old cases with one more dose. In 6 that grew an oxide or a nitride, it grew no metal, but nothing else either. For 7 precursors, its temperatures of decomposition were a mean 219 K from the published ones (42% of the absolute temperature; +162 K with its sign), or 120 K (23%; +40 K) if their carbon can become graphite, against 85 K for guessing their median. Many of the published ones are only upper bounds, and one is disputed. On the old cases, which are no test of the changes, it grew the metal in 19 of the 24 that did (RPBE in 4, and rev-vdW-DF2 in 2 if every adsorbate crowds every other), and wrongly in 3 of the 11 that didn't. It was off by 78 K (16%; +58 K) in 18 lowest reported temperatures of growth, against 47 K for guessing, and by 267 K (50%; +255 K) in 8 of decomposition, or 126 K (24%; +37 K) with graphite, against 86 K. Temperatures outside 50 to 650 °C count as those ends, and without graphite 9 of the 15 precursors didn't decompose below 650 °C. Most of the processes that grew the metal burn the ligands of Ru, Rh or Ir, and none confirms the model's growth from a chloride, or of a silicide or an aluminide.", "Against the tabulated enthalpies of 26 whole reactions of 12 precursors (halides, carbonyls and RuO₄), for each molecule of precursor, the mean absolute error was 1.57 eV (47% of the mean size) in rev-vdW-DF2, 1.59 (47%) in r²SCAN+rVV10, 1.94 (57%) in optB88-vdW and 1.76 (52%) in RPBE. Every one was too far uphill in every method, so the methods' spread doesn't show this error. VASP repeated three of them in all but RPBE, and was a further 0.05 to 0.36 eV uphill (2% to 13% of the error). In rev-vdW-DF2, 93 differences between them of over 0.3 eV (5.1 on average) were 15% off, and 95% had the right sign. So rev-vdW-DF2 missed our pass mark (0.5 eV and 15%). For 3 that burn two precursors' ligands, the mean absolute error was 5.53 eV (8.9% of the mean size) in rev-vdW-DF2, 4.46 (7.1%) in r²SCAN+rVV10, 5.67 (9.1%) in optB88-vdW and 4.88 (7.8%) in RPBE. So rev-vdW-DF2 missed our pass mark (the same).", "Against 15 barriers of small molecules on Ru, Rh, Ir and NiAl, derived from measurements (three are those of functionals that match molecular beams, one of them RPBE), the mean absolute error was 0.41 eV (46% of the mean size) in rev-vdW-DF2, 0.50 (55%) in r²SCAN+rVV10, 0.35 (39%) in optB88-vdW and 0.16 (18%) in RPBE. On average rev-vdW-DF2 put the 7 from the gas 0.56 eV (77%) too low, the 5 splittings on the surface 0.29 eV (31%) too low and the 3 recombinations 0.28 eV (22%) too high. In rev-vdW-DF2, 29 differences between them of over 0.2 eV (0.87 on average) were 58% off, and 86% had the right sign. So rev-vdW-DF2 missed our pass mark (0.2 eV and 25%, with differences under 50% off and 85% right in sign). RPBE met it. Trends between faces are barely tested. No measured case had a halogen, a precursor or a large ligand, or was on Mo or a silicide.", "Against 9 binding energies of H, O and small molecules on Ru, Rh and Ir, derived from measurements, the mean absolute error was 0.33 eV (29% of the mean size) in rev-vdW-DF2, 0.49 (43%) in r²SCAN+rVV10, 0.33 (29%) in optB88-vdW and 0.29 (25%) in RPBE. In rev-vdW-DF2, all of them were too strong. RPBE's error is mostly that of NH₃ and two alkanes, which it binds too weakly or not at all. In rev-vdW-DF2, 7 differences between them of over 0.2 eV (0.61 on average) were 25% off, and 100% had the right sign. So rev-vdW-DF2 missed our pass mark (0.2 eV and 25%, with differences under 50% off and 85% right in sign). Trends between faces are barely tested. No measured case had a halogen, a precursor or a large ligand, or was on Mo or a compound."], "this_network": {"fragments": 104, "steps": {"with a saddle": 152, "with no saddle on their lowest proposed path": 5, "dropped, since a fragment of theirs falls apart by itself": 1}, "layers": 21}, "how_steps_are_given": "Each functional's list is the reaction energy and the barrier (electronic, in eV), and log10 of the rate constant per second at 200, 300 and 400 °C. All are for the bare face, and count from reactants that lie apart, so crowding changes them. A rate is the constant times each reactant's coverage, and a landing's is for one site at its dose's pressure. The bonds and the prefactor are rev-vdW-DF2's, and the prefactor goes with the electronic barrier at 300 °C. The lists of fastest steps rank only scissions, chosen transfers and desorption, and not additions or most other reverse steps, which may be faster.", "cycle": {"simulation": "rev-vdW-DF2's at 400 °C", "outcome": "no growth of NiAl, with solid Al2O3 favoured; the co-reactant by itself, from the clean face, goes on depositing its own metal", "route": "A closed route for one unit of film, which doesn't run at any useful rate. It's pieced together from the commonest steps in any of that simulation's cycles, with a preference for taking up a co-reactant and for ordinary by-products.", "net": {"reaction": "5/4 [Al(N(CH3)2)3]2(g) + NiCp(NO)(g) + 1/10 H2(g) → NiAl(s) + 1/2 Al(N(CH3)2)3(g) + AlCp(g) + 3/5 HN(CH3)2(g) + 27/5 CH3NCH2(g) + NH3(g) + H2O(g)", "electronic energy, and free energy at 200, 300 and 400 °C with each gas at 1 bar, in eV": {"rev-vdW-DF2": [6.55, 0.2, -1.01, -2.21], "r²SCAN+rVV10": [7.33, 0.97, -0.23, -1.43], "optB88-vdW": [7.02, 0.67, -0.54, -1.73], "RPBE": [3.75, -2.61, -3.81, -5.01]}, "agreement": "The functionals agree on the sign at 300 °C, where they differ by up to 3.58 eV, or 256% of its mean size.", "by_other_methods": {"about": "Enthalpy at 298 K, partly from measurement. The gases and the solid's free atoms are in each method, in Gaussians, with rev-vdW-DF2's vibrations. The atoms condense by their elements' measured enthalpies of sublimation (CRC Handbook, 2000), and a compound forms from its elements in rev-vdW-DF2. It has no spin–orbit coupling, whose lowering of a heavy atom would put deposition further downhill. No rate or simulation uses it. Against the tabulated enthalpies of 12 reductions of gaseous halides and oxides by H₂, the mean absolute error was 0.46 eV (20% of the mean size) in ωB97M-V, 0.55 (23%) in ωB97M(2) and 0.35 (15%) in CCSD(T). So ωB97M-V missed our pass mark (0.5 eV and 15%). On the 26 reactions by which the slabs' methods were checked, the mean absolute error was 0.72 eV (21% of the mean size) in ωB97M-V, 0.85 (25%) in ωB97M(2) and 0.32 (9.4%) in CCSD(T). On the 3 that burn ligands, the mean absolute error was 1.68 eV (2.7% of the mean size) in ωB97M-V, 1.68 (2.7%) in ωB97M(2) and 0.32 (2.1%) in CCSD(T) (on the 1 that gave a value). No scored case had Rh or Ir. The double hybrid ωB97M(2) can break down on Ni and Co complexes: it gives 4.0 eV for Ni(CO)4 → Ni + 4 CO, over twice CCSD(T)'s 1.9. No scored case had Co.", "enthalpy_at_25_°C_eV": {"ωB97M-V": 5.17, "ωB97M(2)": 6.94}}}, "doses": [{"dose": "NiCp(NO)", "sum": "NiCp(NO)(g) + 3/2 Al(N(CH3)2)* + 3/5 Al* → 1/5 Ni5Al3(s) + 1/2 Al(N(CH3)2)3(g) + AlCp(g) + N* + O*", "steps": [{"step": "NiCp(NO)(g) → NiCp(NO)*", "rev-vdW-DF2": [-2.1, 0.0, 3.8, 3.8, 3.7], "r²SCAN+rVV10": [-2.5, 0.0, 3.8, 3.8, 3.7], "optB88-vdW": [-2.23, 0.0, 3.8, 3.8, 3.7], "RPBE": [-0.57, 0.0, 3.8, 3.8, 3.4]}, {"step": "NiCp(NO)* → Ni(Cp)* + NO*", "rev-vdW-DF2": [0.05, 0.6, 7.1, 8.2, 8.9], "r²SCAN+rVV10": [0.05, 0.63, 6.7, 7.8, 8.7], "optB88-vdW": [0.06, 0.61, 6.9, 8.0, 8.8], "RPBE": [0.17, 0.66, 6.5, 7.6, 8.5], "bonds_at_the_saddle": "Ni–N 2.65 Å", "log10_prefactor": 13.4}, {"step": "Ni(Cp)* → Ni* + (Cp)*", "rev-vdW-DF2": [1.39, 1.74, -5.3, -2.1, 0.1], "r²SCAN+rVV10": [1.48, 1.93, -7.4, -3.9, -1.4], "optB88-vdW": [1.47, 1.74, -5.3, -2.2, 0.0], "RPBE": [1.8, 2.07, -8.8, -5.1, -2.4], "bonds_at_the_saddle": "Ni–C 2.98 Å", "log10_prefactor": 13.1}, {"step": "Al(N(CH3)2)* + (Cp)* → Al(N(CH3)2)(Cp)*", "note": "Its lowest proposed path had no saddle. Any further barrier is the height of a pose on that path over the lowest one.", "rev-vdW-DF2": [-0.57, 0.39, 9.6, 10.4, 11.0], "r²SCAN+rVV10": [-0.4, 0.52, 8.1, 9.2, 9.9], "optB88-vdW": [-0.78, 0.27, 10.9, 11.5, 11.9], "RPBE": [-0.55, 0.38, 9.7, 10.5, 11.0], "log10_prefactor": 13.8}, {"step": "Al(N(CH3)2)(Cp)* → Al(Cp)* + N(CH3)2*", "rev-vdW-DF2": [0.38, 0.7, 5.7, 7.0, 7.9], "r²SCAN+rVV10": [0.34, 0.74, 5.2, 6.6, 7.6], "optB88-vdW": [0.44, 0.72, 5.5, 6.8, 7.8], "RPBE": [0.17, 0.59, 6.9, 8.0, 8.7], "bonds_at_the_saddle": "Al–N 2.98 Å", "log10_prefactor": 13.1}, {"step": "Al(Cp)* → AlCp(g)", "rev-vdW-DF2": [2.35, 2.35, -7.9, -3.7, -0.9], "r²SCAN+rVV10": [2.86, 2.86, -13.4, -8.3, -4.7], "optB88-vdW": [2.29, 2.29, -7.3, -3.2, -0.4], "RPBE": [1.71, 1.71, -1.1, 1.9, 3.9], "log10_prefactor": 16.9}, {"step": "Al(N(CH3)2)* + N(CH3)2* → Al(N(CH3)2)2*", "times": "1/2", "rev-vdW-DF2": [-0.81, 0.28, 9.5, 10.0, 10.3], "r²SCAN+rVV10": [-0.84, 0.26, 9.7, 10.2, 10.5], "optB88-vdW": [-0.83, 0.28, 9.4, 9.9, 10.3], "RPBE": [-0.53, 0.39, 8.3, 9.0, 9.5], "bonds_at_the_saddle": "Al–N 2.89 Å", "log10_prefactor": 12.4}, {"step": "Al(N(CH3)2)2* + N(CH3)2* → Al(N(CH3)2)3*", "times": "1/2", "rev-vdW-DF2": [-0.36, 0.32, 9.6, 10.2, 10.6], "r²SCAN+rVV10": [-0.35, 0.39, 8.9, 9.6, 10.1], "optB88-vdW": [-0.44, 0.28, 10.1, 10.6, 11.0], "RPBE": [-0.41, 0.23, 10.6, 11.0, 11.3], "bonds_at_the_saddle": "Al–N 2.85 Å", "log10_prefactor": 13.1}, {"step": "Al(N(CH3)2)3* → Al(N(CH3)2)3(g)", "times": "1/2", "rev-vdW-DF2": [2.57, 2.57, -7.3, -2.6, 0.6], "r²SCAN+rVV10": [2.76, 2.76, -9.3, -4.3, -0.9], "optB88-vdW": [2.69, 2.69, -8.6, -3.7, -0.4], "RPBE": [0.75, 0.75, 12.1, 13.1, 13.1], "log10_prefactor": 19.9}, {"step": "NO* → N* + O*", "rev-vdW-DF2": [-2.55, 0.24, 10.4, 10.8, 11.1], "r²SCAN+rVV10": [-2.72, 0.28, 9.9, 10.4, 10.8], "optB88-vdW": [-2.67, 0.19, 10.9, 11.2, 11.5], "RPBE": [-2.45, 0.35, 9.1, 9.8, 10.2], "bonds_at_the_saddle": "N–O 1.76 Å", "log10_prefactor": 12.9}, {"step": "Ni* → Ni(s)", "reaction_energy_eV": {"rev-vdW-DF2": -0.96, "r²SCAN+rVV10": -1.2, "optB88-vdW": -0.92, "RPBE": -0.87}}, {"step": "5/3 Ni(s) + Al* → 1/3 Ni5Al3(s)", "times": "3/5", "reaction_energy_eV": {"rev-vdW-DF2": -1.7, "r²SCAN+rVV10": -1.75, "optB88-vdW": -1.65, "RPBE": -1.79}}]}, {"dose": "Al(N(CH3)2)3", "sum": "1/5 Ni5Al3(s) + 5/4 [Al(N(CH3)2)3]2(g) → NiAl(s) + 21/10 Al(N(CH3)2)* + 27/5 CH3NCH2(g) + 27/10 H2(g)", "steps": [{"step": "[Al(N(CH3)2)3]2(g) → 2 Al(N(CH3)2)3*", "times": "5/4", "rev-vdW-DF2": [-3.24, 0.0, 4.7, 4.6, 4.3], "r²SCAN+rVV10": [-3.41, 0.0, 4.7, 4.6, 4.5], "optB88-vdW": [-3.35, 0.0, 4.7, 4.6, 4.5], "RPBE": [-0.65, 0.0, -1.6, -4.1, -5.7]}, {"step": "Al(N(CH3)2)3* → Al(N(CH3)2)2* + N(CH3)2*", "times": "5/2", "rev-vdW-DF2": [0.36, 0.69, 6.1, 7.3, 8.2], "r²SCAN+rVV10": [0.35, 0.75, 5.5, 6.8, 7.8], "optB88-vdW": [0.44, 0.71, 5.8, 7.1, 8.0], "RPBE": [0.41, 0.64, 6.6, 7.7, 8.6], "bonds_at_the_saddle": "Al–N 2.85 Å", "log10_prefactor": 13.4}, {"step": "Al(N(CH3)2)2* → Al(N(CH3)2)* + N(CH3)2*", "times": "5/2", "rev-vdW-DF2": [0.81, 1.09, 2.5, 4.5, 5.9], "r²SCAN+rVV10": [0.84, 1.1, 2.4, 4.4, 5.8], "optB88-vdW": [0.83, 1.11, 2.3, 4.3, 5.7], "RPBE": [0.53, 0.93, 4.3, 5.9, 7.1], "bonds_at_the_saddle": "Al–N 2.89 Å", "log10_prefactor": 14.1}, {"step": "Al(N(CH3)2)* → Al* + N(CH3)2*", "times": "2/5", "rev-vdW-DF2": [1.0, 1.24, -0.8, 1.5, 3.1], "r²SCAN+rVV10": [1.23, 1.51, -3.6, -0.9, 1.0], "optB88-vdW": [0.96, 1.19, -0.3, 1.9, 3.4], "RPBE": [1.53, 1.66, -5.3, -2.3, -0.1], "bonds_at_the_saddle": "Al–N 4.00 Å", "log10_prefactor": 12.4}, {"step": "N(CH3)2* → CH3NCH2* + H*", "times": "27/5", "rev-vdW-DF2": [0.19, 0.82, 5.2, 6.5, 7.4], "r²SCAN+rVV10": [0.04, 0.73, 6.2, 7.3, 8.1], "optB88-vdW": [0.27, 0.93, 4.0, 5.5, 6.6], "RPBE": [0.37, 0.99, 3.4, 5.0, 6.2], "bonds_at_the_saddle": "C–H 1.56 Å", "log10_prefactor": 13.7}, {"step": "CH3NCH2* → CH3NCH2(g)", "times": "27/5", "rev-vdW-DF2": [1.15, 1.15, 6.4, 8.4, 9.7], "r²SCAN+rVV10": [1.3, 1.3, 4.7, 7.0, 8.6], "optB88-vdW": [1.18, 1.18, 6.0, 8.1, 9.5], "RPBE": [0.16, 0.16, 13.0, 13.1, 13.1], "log10_prefactor": 18.4}, {"step": "1/2 Ni5Al3(s) + Al* → 5/2 NiAl(s)", "times": "2/5", "reaction_energy_eV": {"rev-vdW-DF2": -1.19, "r²SCAN+rVV10": -1.42, "optB88-vdW": -1.12, "RPBE": -1.33}}, {"step": "2 H* → H2*", "times": "27/10", "note": "Its top is the highest of several saddles.", "rev-vdW-DF2": [0.57, 0.78, 5.4, 6.9, 7.9], "r²SCAN+rVV10": [0.86, 0.87, 4.4, 6.1, 7.3], "optB88-vdW": [0.44, 0.78, 5.5, 7.0, 8.0], "RPBE": [0.36, 0.74, 5.8, 7.3, 8.3], "bonds_at_the_saddle": "H–H 1.26 Å", "log10_prefactor": 13.8}, {"step": "H2* → H2(g)", "times": "27/10", "rev-vdW-DF2": [0.04, 0.04, 11.8, 11.7, 11.6], "r²SCAN+rVV10": [0.04, 0.04, 11.8, 11.7, 11.6], "optB88-vdW": [0.05, 0.05, 11.6, 11.6, 11.5], "RPBE": [-0.01, 0.0, 12.3, 12.1, 11.9], "log10_prefactor": 12.0}]}, {"dose": "H2", "sum": "3/5 Al(N(CH3)2)* + 14/5 H2(g) + N* + O* → 3/5 Al* + 3/5 HN(CH3)2(g) + NH3(g) + H2O(g)", "steps": [{"step": "H2(g) → H2*", "times": "14/5", "rev-vdW-DF2": [-0.04, 0.0, 5.8, 5.7, 5.7], "r²SCAN+rVV10": [-0.04, 0.0, 5.8, 5.7, 5.7], "optB88-vdW": [-0.05, 0.0, 5.8, 5.7, 5.7], "RPBE": [0.01, 0.01, 5.8, 5.7, 5.7]}, {"step": "H2* → 2 H*", "times": "14/5", "note": "Its top is the highest of several saddles.", "rev-vdW-DF2": [-0.57, 0.21, 8.8, 9.0, 9.2], "r²SCAN+rVV10": [-0.86, 0.01, 10.9, 10.8, 10.7], "optB88-vdW": [-0.44, 0.33, 7.5, 8.0, 8.3], "RPBE": [-0.36, 0.38, 6.9, 7.5, 7.9], "bonds_at_the_saddle": "H–H 1.26 Å", "log10_prefactor": 10.9}, {"step": "Al(N(CH3)2)* + H* → Al* + HN(CH3)2*", "times": "3/5", "note": "Its top is the highest of several saddles.", "rev-vdW-DF2": [0.62, 1.31, -1.4, 1.0, 2.7], "r²SCAN+rVV10": [0.88, 1.53, -3.8, -0.9, 1.0], "optB88-vdW": [0.58, 1.33, -1.6, 0.8, 2.6], "RPBE": [0.89, 1.62, -4.7, -1.7, 0.4], "bonds_at_the_saddle": "Al–N 1.96 Å, N–H 1.50 Å", "log10_prefactor": 12.5}, {"step": "HN(CH3)2* → HN(CH3)2(g)", "times": "3/5", "rev-vdW-DF2": [1.11, 1.11, 6.1, 7.9, 9.2], "r²SCAN+rVV10": [1.22, 1.22, 5.0, 7.0, 8.4], "optB88-vdW": [1.16, 1.16, 5.5, 7.5, 8.8], "RPBE": [0.39, 0.39, 13.0, 13.1, 13.1], "log10_prefactor": 17.7}, {"step": "H* + N* → NH*", "rev-vdW-DF2": [-0.43, 1.31, -0.5, 1.9, 3.6], "r²SCAN+rVV10": [-0.34, 1.45, -1.9, 0.7, 2.6], "optB88-vdW": [-0.49, 1.34, -0.8, 1.7, 3.4], "RPBE": [-0.57, 1.26, 0.0, 2.4, 4.0], "bonds_at_the_saddle": "N–H 1.53 Å", "log10_prefactor": 13.5}, {"step": "NH* + H* → NH2*", "rev-vdW-DF2": [0.17, 1.14, 1.5, 3.6, 5.1], "r²SCAN+rVV10": [0.35, 1.24, 0.5, 2.8, 4.3], "optB88-vdW": [0.14, 1.17, 1.2, 3.3, 4.8], "RPBE": [0.01, 1.1, 2.0, 4.0, 5.4], "bonds_at_the_saddle": "N–H 1.41 Å", "log10_prefactor": 13.6}, {"step": "NH2* + H* → NH3*", "rev-vdW-DF2": [-0.12, 1.02, 3.1, 5.0, 6.3], "r²SCAN+rVV10": [-0.07, 1.12, 2.0, 4.0, 5.5], "optB88-vdW": [-0.11, 1.03, 3.0, 4.9, 6.2], "RPBE": [-0.32, 0.94, 3.9, 5.6, 6.8], "bonds_at_the_saddle": "N–H 1.65 Å", "log10_prefactor": 13.9}, {"step": "NH3* → NH3(g)", "rev-vdW-DF2": [0.88, 0.88, 6.7, 8.1, 9.1], "r²SCAN+rVV10": [0.98, 0.98, 5.6, 7.2, 8.3], "optB88-vdW": [0.88, 0.88, 6.6, 8.0, 9.0], "RPBE": [0.48, 0.48, 10.9, 11.6, 12.0], "log10_prefactor": 15.8}, {"step": "H* + O* → OH*", "rev-vdW-DF2": [0.37, 1.26, 0.4, 2.7, 4.3], "r²SCAN+rVV10": [0.48, 1.44, -1.5, 1.1, 2.9], "optB88-vdW": [0.4, 1.28, 0.2, 2.5, 4.2], "RPBE": [0.27, 1.21, 0.9, 3.1, 4.6], "bonds_at_the_saddle": "O–H 1.40 Å", "log10_prefactor": 13.7}, {"step": "OH* + H* → H2O*", "rev-vdW-DF2": [0.48, 1.05, 2.1, 4.0, 5.4], "r²SCAN+rVV10": [0.61, 1.21, 0.4, 2.6, 4.1], "optB88-vdW": [0.51, 1.06, 1.9, 3.9, 5.2], "RPBE": [0.23, 0.91, 3.6, 5.2, 6.4], "bonds_at_the_saddle": "O–H 1.40 Å", "log10_prefactor": 13.2}, {"step": "H2O* → H2O(g)", "rev-vdW-DF2": [0.55, 0.55, 9.9, 10.8, 11.3], "r²SCAN+rVV10": [0.64, 0.64, 8.9, 9.9, 10.6], "optB88-vdW": [0.56, 0.56, 9.9, 10.7, 11.3], "RPBE": [0.2, 0.2, 13.0, 13.1, 13.1], "log10_prefactor": 15.6}]}]}, "competing_reactions": {"fastest_steps_of_each_reactant_and_ligand": {"NiCp(NO)*": [{"step": "NiCp(NO)* → Ni(Cp)* + NO*", "values": "as above"}, {"step": "NiCp(NO)* → Ni(cyclo[CCHCHCHCH])(NO)* + H*", "rev-vdW-DF2": [0.67, 1.54, -2.0, 0.6, 2.4], "r²SCAN+rVV10": [0.65, 1.52, -1.8, 0.7, 2.5], "optB88-vdW": [0.72, 1.66, -3.3, -0.5, 1.4], "RPBE": [0.89, 1.88, -5.6, -2.4, -0.2], "bonds_at_the_saddle": "C–H 1.69 Å", "log10_prefactor": 14.1}, {"step": "NiCp(NO)* → NiCp(NO)(g)", "rev-vdW-DF2": [2.1, 2.1, -4.4, -0.6, 2.1], "r²SCAN+rVV10": [2.5, 2.5, -8.6, -4.1, -0.9], "optB88-vdW": [2.23, 2.23, -5.7, -1.7, 1.1], "RPBE": [0.57, 0.57, 11.9, 12.9, 13.1], "log10_prefactor": 17.9}], "Al(N(CH3)2)3*": [{"step": "Al(N(CH3)2)3* → Al(N(CH3)2)2* + N(CH3)2*", "values": "as above"}, {"step": "Al(N(CH3)2)3* → Al(N(CH3)2)3(g)", "values": "as above"}], "H2*": [{"step": "H2* → H2(g)", "values": "as above"}, {"step": "H2* → 2 H*", "values": "as above"}], "(Cp)*": [{"step": "(Cp)* → cyclo[CCHCHCHCH]* + H*", "rev-vdW-DF2": [0.32, 1.06, 4.3, 6.1, 7.4], "r²SCAN+rVV10": [0.31, 1.13, 3.6, 5.5, 6.9], "optB88-vdW": [0.28, 1.0, 5.0, 6.7, 7.9], "RPBE": [0.35, 0.89, 6.2, 7.7, 8.7], "bonds_at_the_saddle": "C–H 1.81 Å", "log10_prefactor": 15.5}], "NO*": [{"step": "NO* → N* + O*", "values": "as above"}, {"step": "NO* → NO(g)", "rev-vdW-DF2": [2.03, 2.03, -4.4, -0.8, 1.8], "r²SCAN+rVV10": [2.14, 2.14, -5.6, -1.7, 1.0], "optB88-vdW": [2.07, 2.07, -4.8, -1.1, 1.5], "RPBE": [1.06, 1.06, 5.9, 7.8, 9.1], "log10_prefactor": 17.1}], "N(CH3)2*": [{"step": "N(CH3)2* → CH3NCH2* + H*", "values": "as above"}]}, "the_precursor_alone": {"about": "One dose and purge of the precursor on the clean face at 400 °C, in rev-vdW-DF2's simulation.", "gases_given_off_less_taken_up_per_nm2": {"H2(g)": 2.7, "NiCp(NO)(g)": -2.4, "N2(g)": 0.02, "HCN(g)": 0.0098, "CpH(g)": 0.0068}, "left_on_each_nm2": {"O*": 2.4, "N*": 2.3, "CCHCHCHC*": 1.4, "CCHCHCC*": 0.76, "cyclo[CCCHCHCH]*": 0.19}, "one_of_its_routes": "3/2 NiAl(s) + NiCp(NO)(g) → 1/2 Ni5Al3(s) + CCHCHCHC* + H2(g) + N* + O*", "steps": [{"step": "NiCp(NO)(g) → NiCp(NO)*", "values": "as above"}, {"step": "NiCp(NO)* → Ni(Cp)* + NO*", "values": "as above"}, {"step": "Ni(Cp)* → Ni* + (Cp)*", "values": "as above"}, {"step": "(Cp)* → cyclo[CCHCHCHCH]* + H*", "values": "as above"}, {"step": "cyclo[CCHCHCHCH]* → cyclo[CCCHCHCH]* + H*", "rev-vdW-DF2": [0.14, 0.7, 6.8, 8.0, 8.8], "r²SCAN+rVV10": [0.0, 0.71, 6.7, 7.9, 8.7], "optB88-vdW": [0.15, 0.69, 6.9, 8.0, 8.8], "RPBE": [0.01, 0.66, 7.3, 8.3, 9.1], "bonds_at_the_saddle": "C–H 1.69 Å", "log10_prefactor": 14.1}, {"step": "cyclo[CCCHCHCH]* → CCHCHCHC*", "rev-vdW-DF2": [-0.09, 0.7, 6.0, 7.2, 8.1], "r²SCAN+rVV10": [-0.18, 0.76, 5.3, 6.7, 7.6], "optB88-vdW": [-0.06, 0.7, 6.0, 7.3, 8.1], "RPBE": [-0.02, 0.78, 5.2, 6.6, 7.5], "bonds_at_the_saddle": "C–C 2.06 Å", "log10_prefactor": 13.4}, {"step": "NO* → N* + O*", "values": "as above"}, {"step": "2 H* → H2*", "values": "as above"}, {"step": "H2* → H2(g)", "values": "as above"}, {"step": "Ni* → Ni(s)", "values": "as above"}, {"step": "5/2 NiAl(s) → 1/2 Ni5Al3(s) + Al*", "times": "3/5", "reaction_energy_eV": {"rev-vdW-DF2": 1.19, "r²SCAN+rVV10": 1.42, "optB88-vdW": 1.12, "RPBE": 1.33}}, {"step": "2/3 Ni(s) + Al* → 1/3 Ni2Al3(s)", "times": "3/2", "reaction_energy_eV": {"rev-vdW-DF2": -1.22, "r²SCAN+rVV10": -1.33, "optB88-vdW": -1.2, "RPBE": -1.33}}, {"step": "5/9 Ni2Al3(s) → 2/9 Ni5Al3(s) + Al*", "times": "9/10", "reaction_energy_eV": {"rev-vdW-DF2": 0.91, "r²SCAN+rVV10": 1.05, "optB88-vdW": 0.9, "RPBE": 1.02}}]}, "by_thermodynamics": {"about": "Each reactant's most favourable overall reaction by itself or with the film, whatever its rate, among the calculated solids and this network's gases, by rev-vdW-DF2's free energy at 300 °C.", "NiCp(NO)": {"reaction": "17/3 NiAl(s) + NiCp(NO)(g) → 4/3 Ni5Al3(s) + 1/3 Al2O3(s) + AlN(s) + 15/4 C(s) + 5/4 CH4(g)", "electronic energy, and free energy at 200, 300 and 400 °C with each gas at 1 bar, in eV": {"rev-vdW-DF2": [-9.3, -8.93, -8.85, -8.76], "r²SCAN+rVV10": [-9.83, -9.46, -9.38, -9.3], "optB88-vdW": [-9.89, -9.52, -9.44, -9.35], "RPBE": [-7.26, -6.89, -6.81, -6.72]}, "agreement": "The functionals agree on the sign at 300 °C, where they differ by up to 2.63 eV, or 31% of its mean size."}, "Al(N(CH3)2)3": {"reaction": "10 NiAl(s) + [Al(N(CH3)2)3]2(g) → 2 Ni5Al3(s) + 6 AlN(s) + 3 C(s) + 9 CH4(g)", "electronic energy, and free energy at 200, 300 and 400 °C with each gas at 1 bar, in eV": {"rev-vdW-DF2": [-14.63, -19.82, -20.74, -21.63], "r²SCAN+rVV10": [-15.45, -20.65, -21.56, -22.46], "optB88-vdW": [-15.64, -20.83, -21.74, -22.64], "RPBE": [-13.9, -19.09, -20.0, -20.9]}, "agreement": "The functionals agree on the sign at 300 °C, where they differ by up to 1.74 eV, or 8% of its mean size."}, "H2": "none"}, "decomposition_in_the_gas": {"method": "Single points in Gaussian bases in our DFT code, on PBE0-D3(BJ) structures, for the single steps that a search with the learned potential OrbMol-v2 found likeliest. Saddles have transition-state theory's rates, and bonds that break without one a ceiling, from rejoining at every collision. The rates are for 10 Pa of the vapour in 100 Pa of N2, and are forward ones alone, so less is lost where the products rejoin. Surfaces, chains and routes of several steps aren't counted, and can be far faster. Against 5 measured rates of silanes' and aluminium alkyls' eliminations at high pressure, the rates were off by a mean factor of 18.1 in ωB97M-V, 19.8 in PBE0-D3(BJ) and 86.0 in r²SCAN-D4. As free-energy barriers, in ωB97M-V, 8 differences between them of over 0.2 eV (0.68 on average) were 29% off, and 100% had the right sign. So ωB97M-V missed our pass mark (tenfold, with differences under 50% off and 85% right in sign). No transition metal's rate was checked, nor the slowing at low pressure. These rates aren't in the simulation.", "NiCp(NO)": {"fastest_at_400_°C": "NiCp(NO) → NiCp + NO", "doubts": ["Some of these results are doubtful; see the notes after them."], "log10 of a ceiling on the calculated channels' forward rate per second at 200, 300 and 400 °C": {"ωB97M-V": [-5.5, -1.3, 1.3], "PBE0-D3(BJ)": [-10.2, -5.0, -1.4], "r²SCAN-D4": [-22.2, -14.8, -9.7], "ωB97M(2)": [-17.9, -11.3, -6.7], "CCSD(T)": [-17.3, -10.8, -6.3]}, "notes_on_the_results": {"doubts": ["ωB97M-V's energy of NiCp(NO) → NiCp + NO is 108 kJ/mol below CCSD(T)'s 351 (both electronic), so the main value is unsure."]}}, "Al(N(CH3)2)3": {"fastest_at_400_°C": "Al(N(CH3)2)3 → AlH(N(CH3)2)2 + CH3NCH2", "doubts": ["These are the rates of the route through single Al(N(CH3)2)3 alone, and neither the vapour's rate nor a ceiling on it: at 300 °C it's mostly oligomers, which may decompose far faster by themselves.", "Some of these results are doubtful; see the notes after them."], "log10 of the calculated channels' forward rate per second at 200, 300 and 400 °C": {"ωB97M-V": [-10.5, -5.0, -1.2], "PBE0-D3(BJ)": [-9.6, -4.3, -0.5], "r²SCAN-D4": [-8.3, -3.2, 0.4], "ωB97M(2)": [-10.5, -5.0, -1.2], "CCSD(T)": [-10.8, -5.3, -1.4]}, "notes_on_the_results": {"doubts": ["The splitting of Al2(N(CH3)2)6 isn't counted as decomposition. In ωB97M-V, under 0.1% of the formula units in 10 Pa are single Al(N(CH3)2)3 at 100 °C, and 16.8% at 400 °C. The total lacks their reactions with each other, and the oligomers' own channels."]}}, "H2": {"fastest_at_400_°C": "H2 → 2 H", "log10 of a ceiling on the calculated channels' forward rate per second at 200, 300 and 400 °C": {"ωB97M-V": [-39.8, -31.6, -25.8], "PBE0-D3(BJ)": [-38.0, -30.1, -24.5], "r²SCAN-D4": [-39.4, -31.3, -25.6], "ωB97M(2)": [-39.8, -31.6, -25.8], "CCSD(T)": [-40.2, -31.9, -26.1]}}}}, "simulated_growth": {"about": "Simulated every 25 °C. Growth is the metal's atoms a nm² in the last cycle, and counts from 0.15. It's unlimited, as in chemical vapour deposition, if it's over 30 or if a dose of the precursor by itself still deposits over a quarter as much after 200 to 1,900 s of it, on the shared steps, which lack any traps or routes that this cycle's add. That deposit may then still be changing, by tenfold or more. What one reactant deposits otherwise is named at about that share, and etching is a net loss of the metal. Such rates assume an endless supply of gas. Self-limited growth needn't be saturated, since the cycle may clear the residues that stop a reactant by itself. A window is where growth is self-limited, the metal's share of the deposit is within 9 at.% of the film's, the precursor doesn't go on depositing with its residues, and no foreign solid is named. One is named only if it's favoured at the end of every dose (in unlimited growth, of the precursor's), among the elements and the incomplete set of compounds, nearly all binary, that were calculated. The face also has to hold over one atom a nm² of each of its foreign elements, even if only in whole ligands, so a solid may be favoured within a window too. Of several, the one that gains most for each of its atoms is named, though another may be more stable. Where the cycles swing, and no solid passes that test in all of them, one that passes it in over half of them is named. Wherever growth passed those tests as self-limited, up to five cycles were also run with the precursor's dose 100 times as long, and likewise with that of any co-reactant with Al or Zn. The precursor's part of a deposit is its metal, and that co-reactant's is all the rest. Unless that part was then under 4.5 atoms a nm², or under 7.5 times the usual growth, whole runs followed with the dose 10 and 100 times as long, and one that swings gives its mean. A rise from one length to the next is steep if each usual dose's length adds over 0.15 atoms a nm², and over a quarter of the usual growth. Growth doesn't count as self-limited where that part passes 45 atoms a nm² (80 for the precursor on a metal, with a co-reactant of Si or B, or with one of Al or Zn where the precursor alone deposits under 0.15) with or after a steep rise, even if it then levels off. Where the hundredfold dose gave under 45, but over 13.5 and over 22.5 times the usual growth, a dose 1,000 times as long was run too, which counts only if its own rise is steep. All those runs start from the clean face, which a longer dose can poison sooner, so a rise can be missed. The amounts are given up to 400 °C, and not for the further runs. All four functionals put every checked deposition from a halide, a carbonyl or RuO4 too far uphill, by about half of its enthalpy's mean size, so a lack of growth, or etching, may be false even where they agree.", "doubt": "The precursor's carbon has no sink in the model's main runs, so any that stays shuts the face, and limits the growth by assumption. A lack of deposition by the precursor alone, or a window's upper end, is therefore no sign that it's stable. In the other limit, if its carbon can also become graphite with no barrier, which may be too easy, the precursor alone still stops up to 650 °C in rev-vdW-DF2. Other residues, or fragments that don't reach bare C, can still shut the face, so that is no sign of stability either. Near or below the simulated amounts of O*, DFT's layers rebuild the face or react, so their saturation is unsure, and a real face may go on reacting.", "rev-vdW-DF2": {"outcomes": {"50 to 100 °C": "no growth of NiAl, with solid AlN favoured", "125 to 150 °C": "no growth of NiAl, with solid Al2O3 favoured", "175 to 425 °C": "no growth of NiAl, with solid Al2O3 favoured; the co-reactant by itself, from the clean face, goes on depositing its own metal", "450 to 500 °C": "growth, with solid Al2O3 favoured; the co-reactant by itself, from the clean face, goes on depositing its own metal", "525 to 575 °C": "growth, off the film's composition, with solid Al2O3 favoured; the co-reactant by itself, from the clean face, goes on depositing its own metal", "600 °C": "growth, off the film's composition, with solid Al2O3 favoured; a dose converts or removes nearly all of the main solid within reach, so the amounts may depend on that assumed depth; the co-reactant by itself, from the clean face, goes on depositing its own metal", "625 to 650 °C": "the cycles deposit an excess of the co-reactant's metal, off the film's composition; a dose converts or removes nearly all of the main solid within reach, so the amounts may depend on that assumed depth; the co-reactant by itself, from the clean face, goes on depositing its own metal"}, "°C": [100, 150, 200, 250, 300, 350, 400], "Ni in a cycle": [0, 0, 0, 0.026, 0.0083, 0.013, 0.056], "Al in a cycle": [0, 0, 0, 0, 0, 0.018, 0.082], "Ni from the precursor alone, with no sink for its carbon": [0, 0, 0, 0, 0.024, 0, 0], "Ni from the precursor alone, if its residues can form solids, and its carbon graphite, with no barrier": [0, 0, 0, 0, 0.024, 0, 0.023], "atoms from Al(N(CH3)2)3 alone, in one dose after a long exposure of the clean face": [0, 0.085, 2.3, 1.1, 14, 140, 920], "still_changing_in_the_last_cycle": "275 to 300 °C", "earlier_cycles_that_did_grow_where_the_last_doesn't,_if_ten_or_more": {"275 °C": 15, "300 °C": 26, "325 °C": 16, "350 °C": 13, "375 °C": 12, "400 °C": 13}, "where_the_layer_swings_from_cycle_to_cycle_so_that_the_last_ones'_mean_is_given": "625 °C", "C left in broken ligands by its first dose": [0, 0, 0, 0.023, 0.61, 6.8, 12], "at_400_°C_where_the_cycles_give_no_growth": {"left_on_each_nm2": {"O*": 12, "Al*": 2.5, "Al(N(CH3)2)*": 2.4}, "most_limiting_step": "OH* + H* → H2O*, in the dose and purge of H2. Its barrier on the bare face is 1.05 eV. Made ten times faster both ways, it raises the growth a few cycles later from 0.056 to 0.23, the most of 24 tried that pile up no residue. Over the last 20 of 200 more cycles the mean growth is 0.27 with that haste, and 0.056 without."}}, "r²SCAN+rVV10": {"outcomes": {"50 to 100 °C": "no growth of NiAl, with solid AlN favoured", "125 to 450 °C": "no growth of NiAl, with solid Al2O3 favoured", "475 to 575 °C": "self-limited growth, off the film's composition, with solid Al2O3 favoured", "600 °C": "self-limited growth, off the film's composition, with solid Al2O3 favoured; a dose converts or removes nearly all of the main solid within reach, so the amounts may depend on that assumed depth", "625 to 650 °C": "growth, off the film's composition, with solid Al2O3 favoured; the deposit rises steeply with a longer dose of Al(N(CH3)2)3, to several layers"}, "°C": [100, 150, 200, 250, 300, 350, 400], "Ni in a cycle": [0, 0, 0, 0, 0.048, 0, 0.021], "Al in a cycle": [0, 0, 0, 0, 0, 0, 0.026], "Ni from the precursor alone, with no sink for its carbon": [0, 0, 0, 0, 0.017, 0, 0], "Ni from the precursor alone, if its residues can form solids, and its carbon graphite, with no barrier": [0, 0, 0, 0, 0.017, 0, 0.018], "still_changing_in_the_last_cycle": "300 to 325 °C", "earlier_cycles_that_did_grow_where_the_last_doesn't,_if_ten_or_more": {"325 °C": 30, "350 °C": 17, "375 °C": 12, "400 °C": 12}, "C left in broken ligands by its first dose": [0, 0, 0, 0, 0.11, 1.9, 11], "at_400_°C_where_the_cycles_give_no_growth": {"left_on_each_nm2": {"O*": 13, "Al(N(CH3)2)*": 1.9, "Al*": 1.1, "Al(N(CH3)2)2*": 0.16}, "most_limiting_step": "The face is still slowly filling with N, of which the doses remove less than they bring."}}, "optB88-vdW": {"outcomes": {"50 to 150 °C": "no growth of NiAl, with solid AlN favoured", "175 to 225 °C": "no growth of NiAl, with solid Al2O3 favoured; the co-reactant by itself, from the clean face, goes on depositing its own metal", "250 to 350 °C": "no growth of NiAl, with solid Al2O3 favoured", "375 °C": "no growth of NiAl, with solid Al2O3 favoured; the co-reactant by itself, from the clean face, goes on depositing its own metal", "400 to 550 °C": "no growth of NiAl, with solid Al2O3 favoured", "575 to 625 °C": "growth, with solid Al2O3 favoured; the co-reactant by itself, from the clean face, goes on depositing its own metal", "650 °C": "growth, off the film's composition, with solid Al2O3 favoured; the co-reactant by itself, from the clean face, goes on depositing its own metal"}, "°C": [100, 150, 200, 250, 300, 350, 400], "Ni in a cycle": [0, 0, 0, 0.024, 0.005, 0, 0], "Al in a cycle": [0, 0, 0, 0, 0, 0, 0], "Ni from the precursor alone, with no sink for its carbon": [0, 0, 0, 0, 0.029, 0, 0.0058], "Ni from the precursor alone, if its residues can form solids, and its carbon graphite, with no barrier": [0, 0, 0, 0, 0.029, 0, 0.0092], "atoms from Al(N(CH3)2)3 alone, in one dose after a long exposure of the clean face": [0.015, 0.028, 0.54, 0.029, 0.016, 0.12, 0], "still_changing_in_the_last_cycle": "275 to 300 °C", "earlier_cycles_that_did_grow_where_the_last_doesn't,_if_ten_or_more": {"300 °C": 26, "325 °C": 12, "350 °C": 10}, "C left in broken ligands by its first dose": [0, 0, 0, 0.02, 0.53, 6.2, 12], "at_400_°C_where_the_cycles_give_no_growth": {"left_on_each_nm2": {"O*": 13, "Al*": 5.1, "Al(N(CH3)2)*": 3.2}, "most_limiting_step": "OH* + H* → H2O*, in the dose and purge of H2. Its barrier on the bare face is 1.06 eV. Made ten times faster both ways, it raises the growth a few cycles later from 0.0025 to 0.0076, the most of 4 tried that pile up no residue. Over the last 20 of 200 more cycles the mean growth is 0.016 with that haste, and 0.0025 without."}}, "RPBE": {"outcomes": {"50 to 175 °C": "no growth of NiAl, with solid AlN favoured", "200 to 450 °C": "no growth of NiAl, with solid Al2O3 favoured", "475 °C": "no growth of NiAl, with solid Al2O3 favoured; the co-reactant by itself, from the clean face, goes on depositing its own metal", "500 to 525 °C": "growth, off the film's composition, with solid Al2O3 favoured; the co-reactant by itself, from the clean face, goes on depositing its own metal", "550 to 650 °C": "growth, off the film's composition; the co-reactant by itself, from the clean face, goes on depositing its own metal"}, "°C": [100, 150, 200, 250, 300, 350, 400], "Ni in a cycle": [0, 0, 0, 0, 0, 0.031, 0.0095], "Al in a cycle": [0, 0, 0, 0, 0, 0.033, 0.0094], "Ni from the precursor alone, with no sink for its carbon": [0, 0, 0, 0, 0, 0.013, 0.014], "Ni from the precursor alone, if its residues can form solids, and its carbon graphite, with no barrier": [0, 0, 0, 0, 0, 0.013, 0.017], "still_changing_in_the_last_cycle": "375 to 475 °C", "earlier_cycles_that_did_grow_where_the_last_doesn't,_if_ten_or_more": {"375 °C": 10, "400 °C": 21}, "C left in broken ligands by its first dose": [0, 0, 0, 0, 0, 0.025, 0.37], "at_400_°C_where_the_cycles_give_no_growth": {"left_on_each_nm2": {"O*": 8.5}, "most_limiting_step": "OH* + H* → H2O*, in the dose and purge of H2. Its barrier on the bare face is 0.91 eV. Made ten times faster both ways, it raises the growth a few cycles later from 0.0074 to 0.015, the most of 2 tried that pile up no residue. Over the last 20 of 200 more cycles the mean growth is 0.024 with that haste, and 0.0049 without."}}, "rev-vdW-DF2, if every adsorbate crowds every other": {"50 to 300 °C": "no growth of NiAl, with solid AlN favoured", "325 to 475 °C": "no growth of NiAl, with solid Al2O3 favoured", "500 to 625 °C": "self-limited growth, off the film's composition, with solid Al2O3 favoured", "650 °C": "self-limited growth, off the film's composition"}}, "one_simulated_cycle": {"about": "Cycle 100 of rev-vdW-DF2's simulation at 400 °C, on each nm². Only the largest amounts are given.", "doses": [{"dose": "NiCp(NO)", "gases_given_off_less_taken_up": {"NiCp(NO)(g)": -0.056, "AlCp(g)": 0.045, "Al(N(CH3)2)3(g)": 0.04, "H2(g)": 0.013}, "left_after_its_purge": {"O*": 12, "Al*": 2.5, "Al(N(CH3)2)*": 2.3, "N*": 0.068}, "change_in_solids": {"NiAl(s)": 0.06}}, {"dose": "Al(N(CH3)2)3", "gases_given_off_less_taken_up": {"CH3NCH2(g)": 0.47, "[Al(N(CH3)2)3]2(g)": -0.38, "AlH(N(CH3)2)2(g)": 0.37, "Al(N(CH3)2)3(g)": 0.098, "H2(g)": 0.052}, "left_after_its_purge": {"O*": 12, "Al(N(CH3)2)*": 3.0, "Al*": 2.2, "N*": 0.067}, "change_in_solids": {"NiAl(s)": 0.44, "Ni2Al3(s)": -0.12, "Ni3Al4(s)": -0.069}}, {"dose": "H2", "gases_given_off_less_taken_up": {"HN(CH3)2(g)": 0.4, "H2(g)": -0.37, "NH3(g)": 0.056, "H2O(g)": 0.055, "Al(N(CH3)2)3(g)": 0.054, "AlH(N(CH3)2)2(g)": 0.026, "AlCp(g)": 0.0076}, "left_after_its_purge": {"O*": 12, "Al*": 2.5, "Al(N(CH3)2)*": 2.4}, "change_in_solids": {"NiAl(s)": -0.51, "Ni2Al3(s)": 0.14, "Ni3Al4(s)": 0.079}}], "atoms_still_piling_up_in_each_cycle": {"Al": 0.025, "H": 0.025, "C": 0.0082}}, "simulated_window_up_to_400_°C": {"rev-vdW-DF2": "none", "r²SCAN+rVV10": "none", "optB88-vdW": "none", "RPBE": "none", "agreement": "No functional has one.", "rev-vdW-DF2, if every adsorbate crowds every other": "none"}}